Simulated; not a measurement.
{"formula": "K2Co(HPO3)2·2H2O", "space_group": "C2/m", "property": "infrared spectrum", "method": {"name": "r²SCAN+U (U = 2.3 eV on Co), from the harmonic vibrations at Γ and the Born charges, with those charges from Berry phases, and with the electronic permittivity in HSE06", "program": "dft", "known_error": "In our tests of r²SCAN on 200 measured infrared and Raman lines of 41 crystals, half of the frequencies were within 1.6% and nine in ten within 7%, soft ones worst, but no intensity was compared with a measurement; none of those tests was on a magnet."}, "notes": ["In our tests HSE06's electronic permittivity was 5% below the measured one in MnO, and 7 to 25% below PBEsol+U's in four oxides.", "By symmetry, the optical modes are 16Ag + 11Bg, seen in Raman spectra alone; and 11Au + 16Bu, seen in infrared spectra alone.", "Only a few kinds of bond are examined in naming a mode's motion, so it may also stretch others.", "The magnetic order has less symmetry than the atoms, and the modes are averaged over its domains, so any splitting that it causes is left out.", "The lines are at their harmonic, transverse frequencies. Stability away from Γ wasn't calculated. Intensities are areas, averaged over directions and for a mole of the formula as it's written. A relative one has the largest as 100, and is null where symmetry forbids the line. Brackets give the direction of the field that is absorbed. Only the main shares of the kinetic energy are given.", "Harmonic stretches of bonds to H lie several per cent above the real ones.", "The remaining notes are on the crystal's structure and ground state.", "In our tests on oxides, the gap in r²SCAN with a U missed measured ones by 0.5 eV on average, and was about as often too wide as too narrow.", "r²SCAN+U can choose the wrong magnetic order, or give one to a crystal that really has none."], "caution": "The crystal's structure or ground state is in some doubt; see the notes after the results.", "values": {"infrared_active_lines": 27, "strongest_line_cm-1": 3497, "its_intensity_km_per_mol": 2811, "total_intensity_km_per_mol": 10967, "highest_polar_longitudinal_frequency_cm-1": 3534, "lines": [{"frequency_cm-1": 64, "symmetry": "Bg", "relative_intensity": null, "raman_active": true, "kinetic_energy": "O 69%, K 22%"}, {"frequency_cm-1": 78, "symmetry": "Ag", "relative_intensity": null, "raman_active": true, "kinetic_energy": "O 50%, P 25%, K 20%"}, {"frequency_cm-1": 83, "symmetry": "Au (∥ b)", "relative_intensity": 3, "raman_active": false, "kinetic_energy": "K 51%, O 36%"}, {"frequency_cm-1": 91, "symmetry": "Bg", "relative_intensity": null, "raman_active": true, "kinetic_energy": "O 48%, K 38%"}, {"frequency_cm-1": 114, "symmetry": "Ag", "relative_intensity": null, "raman_active": true, "kinetic_energy": "K 74%, O 17%"}, {"frequency_cm-1": 120, "symmetry": "Au (∥ b)", "relative_intensity": 1, "raman_active": false, "kinetic_energy": "O 69%, K 19%", "motion": "turns HPO₃ groups"}, {"frequency_cm-1": 125, "symmetry": "Bu (⊥ b)", "relative_intensity": 0, "raman_active": false, "kinetic_energy": "K 67%, Co 22%"}, {"frequency_cm-1": 126, "symmetry": "Bg", "relative_intensity": null, "raman_active": true, "kinetic_energy": "O 58%, K 24%"}, {"frequency_cm-1": 129, "symmetry": "Bg", "relative_intensity": null, "raman_active": true, "kinetic_energy": "O 78%"}, {"frequency_cm-1": 155, "symmetry": "Bu (⊥ b)", "relative_intensity": 0, "raman_active": false, "kinetic_energy": "O 47%, Co 32%"}, {"frequency_cm-1": 159, "symmetry": "Ag", "relative_intensity": null, "raman_active": true, "kinetic_energy": "K 59%, O 27%"}, {"frequency_cm-1": 160, "symmetry": "Au (∥ b)", "relative_intensity": 6, "raman_active": false, "kinetic_energy": "O 77%", "motion": "shifts H₂O groups"}, {"frequency_cm-1": 177, "symmetry": "Bu (⊥ b)", "relative_intensity": 4, "raman_active": false, "kinetic_energy": "K 63%, O 30%"}, {"frequency_cm-1": 181, "symmetry": "Ag", "relative_intensity": null, "raman_active": true, "kinetic_energy": "O 45%, K 44%"}, {"frequency_cm-1": 188, "symmetry": "Bu (⊥ b)", "relative_intensity": 7, "raman_active": false, "kinetic_energy": "O 50%, Co 28%"}, {"frequency_cm-1": 198, "symmetry": "Au (∥ b)", "relative_intensity": 6, "raman_active": false, "kinetic_energy": "O 59%, Co 34%"}, {"frequency_cm-1": 215, "symmetry": "Ag", "relative_intensity": null, "raman_active": true, "kinetic_energy": "O 84%", "motion": "shifts H₂O groups"}, {"frequency_cm-1": 218, "symmetry": "Bu (⊥ b)", "relative_intensity": 2, "raman_active": false, "kinetic_energy": "O 71%, P 15%"}, {"frequency_cm-1": 222, "symmetry": "Bg", "relative_intensity": null, "raman_active": true, "kinetic_energy": "O 81%", "motion": "turns HPO₃ groups"}, {"frequency_cm-1": 238, "symmetry": "Ag", "relative_intensity": null, "raman_active": true, "kinetic_energy": "O 78%, P 17%"}, {"frequency_cm-1": 281, "symmetry": "Bu (⊥ b)", "relative_intensity": 3, "raman_active": false, "kinetic_energy": "O 48%, Co 42%", "motion": "stretches Co–O"}, {"frequency_cm-1": 297, "symmetry": "Bu (⊥ b)", "relative_intensity": 5, "raman_active": false, "kinetic_energy": "O 66%, Co 32%", "motion": "shifts H₂O groups"}, {"frequency_cm-1": 305, "symmetry": "Au (∥ b)", "relative_intensity": 3, "raman_active": false, "kinetic_energy": "O 53%, Co 30%", "motion": "turns HPO₃ groups"}, {"frequency_cm-1": 317, "symmetry": "Ag", "relative_intensity": null, "raman_active": true, "kinetic_energy": "O 91%", "motion": "shifts H₂O groups"}, {"frequency_cm-1": 437, "symmetry": "Bg", "relative_intensity": null, "raman_active": true, "kinetic_energy": "O 81%", "motion": "bends HPO₃ groups"}, {"frequency_cm-1": 451, "symmetry": "Au (∥ b)", "relative_intensity": 9, "raman_active": false, "kinetic_energy": "O 83%", "motion": "bends HPO₃ groups"}, {"frequency_cm-1": 483, "symmetry": "Ag", "relative_intensity": null, "raman_active": true, "kinetic_energy": "O 82%", "motion": "bends HPO₃ groups"}, {"frequency_cm-1": 484, "symmetry": "Bu (⊥ b)", "relative_intensity": 5, "raman_active": false, "kinetic_energy": "O 78%", "motion": "bends HPO₃ groups"}, {"frequency_cm-1": 551, "symmetry": "Bu (⊥ b)", "relative_intensity": 16, "raman_active": false, "kinetic_energy": "O 56%, P 40%", "motion": "bends HPO₃ groups"}, {"frequency_cm-1": 580, "symmetry": "Ag", "relative_intensity": null, "raman_active": true, "kinetic_energy": "O 60%, P 38%", "motion": "bends HPO₃ groups"}, {"frequency_cm-1": 584, "symmetry": "Au (∥ b)", "relative_intensity": 17, "raman_active": false, "kinetic_energy": "H 87%", "motion": "turns H₂O groups"}, {"frequency_cm-1": 592, "symmetry": "Bg", "relative_intensity": null, "raman_active": true, "kinetic_energy": "H 88%", "motion": "turns H₂O groups"}, {"frequency_cm-1": 731, "symmetry": "Bu (⊥ b)", "relative_intensity": 26, "raman_active": false, "kinetic_energy": "H 91%", "motion": "turns H₂O groups"}, {"frequency_cm-1": 791, "symmetry": "Bg", "relative_intensity": null, "raman_active": true, "kinetic_energy": "H 96%", "motion": "turns H₂O groups"}, {"frequency_cm-1": 846, "symmetry": "Ag", "relative_intensity": null, "raman_active": true, "kinetic_energy": "H 92%", "motion": "turns H₂O groups"}, {"frequency_cm-1": 872, "symmetry": "Au (∥ b)", "relative_intensity": 6, "raman_active": false, "kinetic_energy": "H 95%", "motion": "turns H₂O groups"}, {"frequency_cm-1": 984, "symmetry": "Bu (⊥ b)", "relative_intensity": 11, "raman_active": false, "kinetic_energy": "O 82%", "motion": "stretches P–O symmetrically"}, {"frequency_cm-1": 992, "symmetry": "Ag", "relative_intensity": null, "raman_active": true, "kinetic_energy": "O 84%", "motion": "stretches P–O symmetrically"}, {"frequency_cm-1": 1028, "symmetry": "Ag", "relative_intensity": null, "raman_active": true, "kinetic_energy": "H 86%", "motion": "bends HPO₃ groups"}, {"frequency_cm-1": 1029, "symmetry": "Bu (⊥ b)", "relative_intensity": 4, "raman_active": false, "kinetic_energy": "H 84%", "motion": "bends HPO₃ groups"}, {"frequency_cm-1": 1032, "symmetry": "Bg", "relative_intensity": null, "raman_active": true, "kinetic_energy": "H 89%", "motion": "bends HPO₃ groups"}, {"frequency_cm-1": 1036, "symmetry": "Au (∥ b)", "relative_intensity": 4, "raman_active": false, "kinetic_energy": "H 91%", "motion": "bends HPO₃ groups"}, {"frequency_cm-1": 1066, "symmetry": "Bg", "relative_intensity": null, "raman_active": true, "kinetic_energy": "O 58%, P 39%", "motion": "stretches P–O antisymmetrically"}, {"frequency_cm-1": 1083, "symmetry": "Au (∥ b)", "relative_intensity": 57, "raman_active": false, "kinetic_energy": "O 54%, P 43%", "motion": "stretches P–O antisymmetrically"}, {"frequency_cm-1": 1100, "symmetry": "Bu (⊥ b)", "relative_intensity": 44, "raman_active": false, "kinetic_energy": "O 55%, P 44%", "motion": "stretches P–O antisymmetrically"}, {"frequency_cm-1": 1114, "symmetry": "Ag", "relative_intensity": null, "raman_active": true, "kinetic_energy": "O 56%, P 42%", "motion": "stretches P–O antisymmetrically"}, {"frequency_cm-1": 1611, "symmetry": "Ag", "relative_intensity": null, "raman_active": true, "kinetic_energy": "H 93%", "motion": "bends H₂O groups"}, {"frequency_cm-1": 1613, "symmetry": "Bu (⊥ b)", "relative_intensity": 6, "raman_active": false, "kinetic_energy": "H 94%", "motion": "bends H₂O groups"}, {"frequency_cm-1": 2349, "symmetry": "Bu (⊥ b)", "relative_intensity": 26, "raman_active": false, "kinetic_energy": "H 97%", "motion": "stretches P–H"}, {"frequency_cm-1": 2354, "symmetry": "Ag", "relative_intensity": null, "raman_active": true, "kinetic_energy": "H 97%", "motion": "stretches P–H"}, {"frequency_cm-1": 3462, "symmetry": "Bu (⊥ b)", "relative_intensity": 17, "raman_active": false, "kinetic_energy": "H 96%", "motion": "stretches O–H symmetrically"}, {"frequency_cm-1": 3468, "symmetry": "Ag", "relative_intensity": null, "raman_active": true, "kinetic_energy": "H 96%", "motion": "stretches O–H symmetrically"}, {"frequency_cm-1": 3496, "symmetry": "Bg", "relative_intensity": null, "raman_active": true, "kinetic_energy": "H 92%", "motion": "stretches O–H antisymmetrically"}, {"frequency_cm-1": 3497, "symmetry": "Au (∥ b)", "relative_intensity": 100, "raman_active": false, "kinetic_energy": "H 92%", "motion": "stretches O–H antisymmetrically"}]}, "structure": {"cell": {"a": 12.585, "b": 5.318, "c": 7.32, "beta": 115.88}, "sites": [["K", "4i", 0.3373, 0, 0.2134], ["Co", "2a", 0, 0, 0], ["H", "4i", 0.2301, 0, 0.6134], ["H", "8j", 0.0316, 0.1485, 0.3513], ["P", "4i", 0.3505, 0, 0.757], ["O", "4i", 0.0151, 0, 0.7157], ["O", "4i", 0.4223, 0, 0.6343], ["O", "8j", 0.1349, 0.2636, 0.1159]], "relaxed_in": "r²SCAN+U (U = 2.3 eV on Co)", "starting_structure": "a measured one from the Crystallography Open Database"}, "ground_state": {"method": "r²SCAN+U", "program": "dft", "energy_above_hull_meV_per_atom": 45, "magnetic_order": "antiferromagnetic"}, "notes_on_the_results": {"notes": ["The Born charges, as means over directions and each element's atoms, are 1.20 for K, 2.20 for Co, 0.26 for H, 2.71 for P and −1.45 for O. A line's dipole needn't follow from the mean Born charges, since their principal values run from 1.56 to 2.68 for Co, from −0.57 to 0.98 for H, from 2.07 to 3.21 for P and from −2.50 to −0.72 for O.", "The remaining notes are on the crystal's structure and ground state.", "The lowest calculated mixture of competing phases rests on the fitted energy of Co, with which that metal's compounds are usually off by 0.1 eV for each of its atoms, and seldom by over 0.3. Alloys and other metal-rich compounds of Co are left out in r²SCAN+U, and one of them might lower the mixture."]}, "run_times": {"this_property": ["r²SCAN+U finite-difference Γ-point phonons with their ground state (38 atoms, 30 k-points, spin-polarised): 32 min on 16 vCPUs (Intel Xeon).", "r²SCAN+U single point with Berry-phase polarisation, 58 runs (38 atoms, 36 k-points, spin-polarised): 16 to 59 s each on 16 vCPUs, summing to 36 min.", "HSE06 single point (38 atoms, 8 k-points, spin-polarised): 46 s on 16 vCPUs (Intel Xeon).", "HSE06 DFPT permittivity and Born charges with their ground state (38 atoms, 8 k-points, further k-points of its own for the field's response, spin-polarised): 3.6 min on 32 vCPUs (Intel Xeon).", "Together these used 20 vCPU-hours."]}}